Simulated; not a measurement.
{"formula": "LaRhIr2Al4", "space_group": "R-3m", "property": "Mössbauer parameters", "of": {"nucleus": "193Ir"}, "method": {"name": "r²SCAN", "program": "dft", "known_error": "These runs use's own PAW data, which differ from the ground state's."}, "notes": ["Spin–orbit coupling is left out, which can move the gradients at and beside Ir. In our tests it moved some heavy elements' by next to nothing, and Bi's in Bi₂Se₃ by over half.", "The line was fitted to shifts from −2.26 to +0.26 mm/s, so one outside that range may be further off."], "structure": {"cell": {"a": 4.208, "c": 27.189}, "sites": [["La", "3a", 0, 0, 0], ["Rh", "3b", 0, 0, 0.5], ["Ir", "6c", 0, 0, 0.2312], ["Al", "6c", 0, 0, 0.1338], ["Al", "6c", 0, 0, 0.4094]], "relaxed_in": "r²SCAN", "starting_structure": "a calculated one from the Alexandria database"}, "values": {"sites": {"Ir": {"isomer_shift_mm_per_s": 0.36, "quadrupole_splitting_mm_per_s": -0.18, "Vzz_1e21_V_per_m2": -1.18, "asymmetry": 0, "Vzz_axis": "along c (towards a neighbouring Al)"}}}, "ground_state": {"method": "r²SCAN", "program": "dft", "energy_above_hull_meV_per_atom": 50, "magnetic_order": "none"}, "notes_on_the_results": {"notes": ["The parameters are for atoms at rest. Velocities are for the γ ray of 73 keV. The splitting has the sign of eQVzz, for the ground level's tabulated quadrupole moment Q of +751 mb (Stone, IAEA, INDC(NDS)-0833, 2021).", "By Löwdin's projections in the DFT code, Ir's d orbitals hold 8.21 electrons, and dxy + dx²−y² − (dxz + dyz)/2 − dz² is −0.01, with z along the axis of Vzz. These counts move charge from anions to cations, so they compare only between sites with like neighbours, and to about 0.03 electron. A positive imbalance makes Vzz more positive, but uneven p orbitals, which aren't counted, often outweigh it.", "The isomer shift is against Ir metal, from the density at the nucleus by a straight line that is fitted to the measured shifts of 7 sites. So few sites make the known error itself unsure, and five of them are complex ions, which we calculated in salts of our own choice."]}, "run_times": {"this_property": ["r²SCAN single point with electric field gradients (8 atoms, 3,267 k-points): 2.2 min on 4 vCPUs (Intel Xeon).", "r²SCAN single point with electric field gradients on a coarser k-mesh as a check (8 atoms, 1,350 k-points): 19 s on 4 vCPUs (Intel Xeon).", "r²SCAN single point (8 atoms, 722 k-points): 17 s on 4 vCPUs (AMD EPYC).", "Together these used 11 vCPU-minutes."]}}